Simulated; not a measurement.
{"formula": "AuScTe2", "space_group": "P2_1/c", "property": "spin–orbit splittings at the band edges", "method": {"name": "r²SCAN with spin–orbit coupling", "program": "dft", "known_error": "In our tests on 11 semiconductors with no atom heavier than tellurium, r²SCAN's split-off energies were typically 5% under the measured ones (in Carrier and Wei, arXiv:cond-mat/0403409), while its gaps are usually too narrow, and its spin splittings have had only one test against measurement (Sakano et al., arXiv:1205.3005)."}, "notes": ["The bands, and so the gap, were made self-consistent with spin–orbit coupling, with no atom moved.", "The crystal has an inversion, which with time reversal keeps every level twofold, so no band's spins are split.", "The remaining notes are on the crystal's structure and ground state.", "Without spin–orbit coupling, a narrow gap in r²SCAN+rVV10 of a compound of Sb, Te, Hg or Tl can be too wide as well as too narrow.", "With spin–orbit coupling a gap in r²SCAN+rVV10 is usually too narrow, so it needn't be nearer the real one than the gap without."], "values": {"r²SCAN_gap_without_the_coupling_eV": 0.71, "r²SCAN_gap_with_the_coupling_eV": 0.58, "valence_top_at": "Γ", "conduction_bottom_at": "Γ", "valence_spin_splitting_meV": 0, "valence_spin_splitting_coefficient_α_eV_Å": 0, "conduction_spin_splitting_meV": 0, "conduction_spin_splitting_coefficient_α_eV_Å": 0}, "structure": {"cell": {"a": 8.34, "b": 7.052, "c": 8.761, "beta": 118.1}, "sites": [["Au", "4e", 0.1172, 0.156, 0.0641], ["Sc", "4e", 0.0421, 0.5413, 0.8158], ["Te", "4e", 0.2247, 0.7181, 0.1637], ["Te", "4e", 0.3203, 0.2475, 0.4012]], "relaxed_in": "r²SCAN+rVV10", "starting_structure": "a calculated one from the Alexandria database"}, "ground_state": {"method": "r²SCAN+rVV10", "program": "dft", "energy_above_hull_meV_per_atom": 82, "magnetic_order": "none"}, "notes_on_the_results": {"notes": ["Without the coupling, neither edge is a threefold level that lies clear of the other bands, so no split-off energy is given."]}, "run_times": {"this_property": ["r²SCAN single point (16 atoms, 24 k-points): 17 s on 4 vCPUs (AMD EPYC).", "r²SCAN single point (16 atoms, 90 k-points): 15 s on 16 vCPUs (AMD EPYC).", "r²SCAN single point with band energies, 2 runs (16 atoms, 60 k-points): 8 s (bands at 16 k-points) and 23 s (bands at 102 k-points) on 16 vCPUs (AMD EPYC).", "r²SCAN+SOC single point with band energies (16 atoms, 36 k-points, with a search for the band edges over many further k-points): 24 s on 16 vCPUs (AMD EPYC).", "Together these used 20 vCPU-minutes."]}}